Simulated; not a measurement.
{"formula": "TlScCr2O8", "space_group": "P-3m1", "property": "relaxed structure and formation energy", "method": {"name": "r²SCAN", "program": "our DFT code", "known_error": "On oxides and halides in our tests, it missed measured formation enthalpies by 0.07 eV per atom and volumes by 1% on average. Its competing phases and elements may have used any of our builds. Put on one zero, their energies agreed within 0.13 meV per atom in nine of ten, but about one magnetic run in fifty ended in another state."}, "notes": ["A learned potential took the relaxation's first steps, and DFT finished it. No distortion of lower symmetry was looked for, except any that an order of spins or orbitals brings, so the crystal may be unstable against one.", "The values with spin–orbit coupling rest on a further run, with no atom moved. All the others leave it out. In our tests on six compounds, our DFT code and VASP differed by 0.01 eV per atom on average in the coupling's effect on the formation energy.", "The hull is built from a list of measured and predicted phases of these elements, in the same method. Most of those were relaxed by a learned potential and then loosely by DFT, which in a few left the potential's cell as it was.", "In our tests the cohesive energies of 22 transition metals missed by 0.4 eV per atom on average, and a compound carries its elements' errors in proportion.", "Without spin–orbit coupling, which lowers free atoms of Tl, Pb, Bi and Po, the cohesive energy is too high.", "A label such as O1 counts that element's sites, in the structure's order.", "Our list of phases has no other structure of this formula, so none was compared.", "In a chromate or an alkali metal's vanadate, the gap in r²SCAN can be too wide, as four were by 15 to 23% in our tests."], "structure": {"cell": {"a": 5.571, "c": 7.455}, "sites": [["Tl", "1a", 0, 0, 0], ["Sc", "1b", 0, 0, 0.5], ["Cr", "2d", "1/3", "2/3", 0.2587], ["O", "2d", "1/3", "2/3", 0.0445], ["O", "6i", 0.1712, 0.8288, 0.33]], "relaxed_in": "r²SCAN", "before_relaxation": {"source": "a calculated one, made by putting other elements into a structure from the Materials Project or the Crystallography Open Database and relaxing it with the learned potential PET-OMat", "space_group": "P-3m1", "cell": {"a": 5.639, "c": 7.701}, "sites": [["Tl", "1a", 0, 0, 0], ["Sc", "1b", 0, 0, 0.5], ["Cr", "2d", "1/3", "2/3", 0.2657], ["O", "2d", "1/3", "2/3", 0.0561], ["O", "6i", 0.1712, 0.8288, 0.3352]]}}, "values": {"formation_energy_eV_per_atom": -2.184, "energy_above_hull_meV_per_atom": 0, "cohesive_energy_eV_per_atom": 5.17, "band_gap_eV": 2.67, "gap_is_direct": true, "least_direct_gap_eV": 2.67, "density_g_per_cm3": 3.99, "volume_Å3_per_atom": 16.7, "magnetic_order": "none", "formation_energy_with_spin_orbit_eV_per_atom": -2.167, "band_gap_with_spin_orbit_eV": 2.66, "least_direct_gap_with_spin_orbit_eV": 2.66, "dimensions_of_bonding": 3, "is_polar": false, "nearest_neighbours_Å": {"Cr–O": 1.6, "Sc–O": 2.08, "Tl–O": 2.96}, "neighbours": {"Tl": "12 O (6 at 2.96 and 6 at 3.23 Å)", "Sc": "6 O at 2.08 Å [ScO₆ octahedron, angles 87 to 93°]", "Cr": "4 O (1 at 1.60 and 3 at 1.65 Å) [CrO₄ tetrahedron]", "O1": "1 Cr at 1.60 Å and 3 Tl at 3.23 Å", "O2": "1 Cr at 1.65 Å, 1 Sc at 2.08 Å (Cr–O–Sc 161°) and 1 Tl at 2.96 Å"}, "shortest_distances_of_other_pairs_Å": {"Sc–Cr": 3.69, "Tl–Sc": 3.73, "Tl–Cr": 3.75}, "lowest_mixture_of_other_formulas": [{"formula": "Sc2Cr3O12", "space_group": "R32", "share_of_atoms": 0.472, "formation_energy_eV_per_atom": -2.385, "structure_is_from": "our own calculations"}, {"formula": "Tl2Cr2O7", "space_group": "P-1", "share_of_atoms": 0.458, "formation_energy_eV_per_atom": -1.629, "structure_is_from": "the Materials Project"}, {"formula": "Sc2O3", "space_group": "Ia-3", "share_of_atoms": 0.069, "formation_energy_eV_per_atom": -3.857, "structure_is_from": "the Materials Project"}], "energy_above_that_mixture_meV_per_atom": -43}, "notes_on_the_results": {"notes": ["Through its 12 O, Tl shares faces with 2 Sc, and edges with 6 Tl and 6 Cr. Through its 6 O, Sc shares faces with 2 Tl, and corners with 6 Cr. Through its 4 O, Cr shares edges with 3 Tl, and corners with 3 Sc.", "The formation energy is relative to hcp Tl, hcp Sc (ferromagnetic in r²SCAN, unlike the real metal; the moments lower that metal by about 40 meV per Sc atom), antiferromagnetic bcc Cr and O₂ molecules.", "The relaxed crystal is itself among the listed phases, one built by analogy with a form of TlScMo₂O₈.", "No moments survive from a start with parallel spins.", "The band gap is direct, at A. The valence bands are as high at Γ, to within 0.01 eV."]}, "run_times": {"relaxation_and_ground_state": ["Our DFT code, r²SCAN single point, 2 runs (12 atoms): 3 s (36 k-points) and 15 s (48 k-points, spin-polarised) on 4 vCPUs.", "Our DFT code, r²SCAN relaxation (12 atoms, 48 k-points, 7 steps): 20 s on 4 vCPUs (Intel Xeon).", "Our DFT code, r²SCAN relaxation (12 atoms, 240 k-points, 2 steps): 6 s on 16 vCPUs (AMD EPYC).", "Our DFT code, r²SCAN single point with band energies, 5 runs (12 atoms, 48 k-points): from 4 s (bands at 8 k-points) to 16 s (bands at 39 k-points) on 4 vCPUs, summing to 47 s.", "Our DFT code, r²SCAN+SOC single point with band energies (12 atoms, 36 k-points, bands at 9 k-points): 5 s on 16 vCPUs (AMD EPYC).", "Together these used 8.6 vCPU-minutes."]}}